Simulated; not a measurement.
{"formula": "Sc", "space_group": "P6_3/mmc", "property": "sound speeds, the Debye temperature, and rough estimates of the thermal conductivity", "method": {"name": "Christoffel's equation for sound, starting from the crystal as relaxed in rev-vdW-DF2", "program": "VASP 6.6.1", "run_in": "rev-vdW-DF2", "by_quantity": ["Debye temperature, longitudinal speed of sound, transverse speed of sound: rev-vdW-DF2, from the elastic constants"], "in_general": "The elastic constants, from strained cells in the ground state's own method, give the speeds and the Debye temperature. Cahill's model gives the conductivity of a glass, and Slack's formula a rough one for the crystal, with no scattering calculated and the anharmonicity guessed from Poisson's ratio. In our test on 51 measured crystals, with r²SCAN's elastic constants, Slack's was typically off by a factor of 2.6, either way. The ground state's own program gives the stresses. Our own scripts fit the elastic constants to them, and apply the published formulas."}, "values": {"longitudinal_sound_speed_of_a_polycrystal_in_km/s": 5.7, "shear_sound_speed_of_a_polycrystal_in_km/s": 3.28, "Debye_mean_of_the_sound_speeds_in_km/s": 3.64, "highest_sound_speed_in_any_direction_in_km/s": 5.8, "lowest_sound_speed_in_any_direction_in_km/s": 3.17, "acoustic_impedance_of_a_polycrystal_in_MRayl": 17.8, "Debye_temperature_from_the_elastic_constants_in_K": 376, "least_lattice_thermal_conductivity_at_300_K_by_Cahill's_model_in_W/(m_K)": 0.75, "lattice_thermal_conductivity_at_300_K_by_Slack's_formula_in_W/(m_K)": null}, "structure": {"cell": {"a": 3.29, "c": 5.097}, "sites": [["Sc", "2c", "1/3", "2/3", 0.25]], "relaxed_in": "rev-vdW-DF2", "starting_structure": "a measured one from the Crystallography Open Database"}, "notes_on_the_results": {"notes": ["Sound, from the elastic constants by VASP's rev-vdW-DF2: in a polycrystal 5.70 km/s lengthwise and 3.28 in shear, from a bulk modulus of 56.7 GPa, a shear modulus of 33.6 GPa and a density of 3.12 g/cm³. Its acoustic impedance is 17.8 MRayl.", "The three waves' speeds in km/s are 5.79, 3.26 and 3.17 along a; 5.80, 3.17 and 3.17 along c. Over all directions they range from 3.17 to 5.80.", "Debye temperature: 376 K, from a mean speed of 3.64 km/s, which is over the single crystal's directions and weights the slowest waves most.", "Cahill's model gives 0.75 W/(m K) at 300 K for the conductivity that its lattice would have as a glass, which is roughly the least that it could have.", "In rev-vdW-DF2 it is a metal, whose electrons carry and scatter heat, so Slack's estimate is left out."]}, "run_times": {"this_calculation": ["The learned potential PET-OMat, finite-difference Hessian to precondition DFT's relaxation, 4 runs (2 atoms): 1 to 9 s each on 4 vCPUs (AMD EPYC), summing to 20 s.", "VASP, rev-vdW-DF2 relaxation in a fixed cell for the elastic constants, 4 runs (2 atoms, 10,000 k-points): from 52 s (1 step) to 44 min (3 steps) on 16 vCPUs (AMD EPYC), summing to 60 min.", "Together these used 16 vCPU-hours."]}}